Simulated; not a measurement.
{"formula": "Pd5In2", "space_group": "Pnma", "property": "electric field gradients and quadrupole couplings", "method": {"name": "r²SCAN", "program": "our DFT code", "known_error": "In our tests on 74 crystals, 83 quadrupole couplings of various elements lay typically 10% from the measured ones, and within 25% four times in five, though small ones can be far off."}, "notes": ["The gradients are for atoms at rest. Vzz is the tensor's principal value of largest size. A coupling is the size of eQVzz/h, for the isotope's tabulated quadrupole moment Q (Stone, IAEA, INDC(NDS)-0833, 2021). A site's number counts its element's sites in the structure's order.", "Spin–orbit coupling is left out, which can move the gradients at and beside In. In our tests it moved some heavy elements' by next to nothing, and Bi's in Bi₂Se₃ by over half."], "caution": "Some of these results are doubtful; see the notes after them.", "values": {"sites": {"Pd1": {"Vzz_1e21_V_per_m2": -4.44, "asymmetry": 0.25, "isotope": "105Pd", "quadrupole_coupling_size_MHz": 70.8, "highest_NQR_line_MHz": 21.0}, "Pd2": {"Vzz_1e21_V_per_m2": -6.72, "asymmetry": 0.48, "isotope": "105Pd", "quadrupole_coupling_size_MHz": 107, "highest_NQR_line_MHz": 30.9}, "Pd3": {"Vzz_1e21_V_per_m2": -5.58, "asymmetry": 0.1, "isotope": "105Pd", "quadrupole_coupling_size_MHz": 89.0, "highest_NQR_line_MHz": 26.7}, "Pd4": {"Vzz_1e21_V_per_m2": 4.85, "asymmetry": 0.44, "isotope": "105Pd", "quadrupole_coupling_size_MHz": 77.4, "highest_NQR_line_MHz": 22.4}, "Pd5": {"Vzz_1e21_V_per_m2": -6.08, "asymmetry": 0.38, "isotope": "105Pd", "quadrupole_coupling_size_MHz": 97.1, "highest_NQR_line_MHz": 28.4}, "In1": {"Vzz_1e21_V_per_m2": 5.63, "asymmetry": 0.2, "Vzz_axis": "at 61° to its shortest bond (to Pd)", "isotope": "115In", "quadrupole_coupling_size_MHz": 105, "highest_NQR_line_MHz": 17.5}, "In2": {"Vzz_1e21_V_per_m2": -1.44, "asymmetry": 0.55, "Vzz_axis": "at 28° to its shortest bond (to Pd)", "isotope": "115In", "quadrupole_coupling_size_MHz": 27.0, "highest_NQR_line_MHz": 4.38}}}, "structure": {"cell": {"a": 5.667, "b": 4.106, "c": 19.499}, "sites": [["Pd", "4c", 0.0705, 0.25, 0.1089], ["Pd", "4c", 0.0742, 0.25, 0.3976], ["Pd", "4c", 0.0762, 0.25, 0.252], ["Pd", "4c", 0.157, 0.25, 0.9662], ["Pd", "4c", 0.1744, 0.25, 0.6799], ["In", "4c", 0.171, 0.25, 0.5419], ["In", "4c", 0.1754, 0.25, 0.8214]], "relaxed_in": "r²SCAN", "starting_structure": "a guess, made by putting other elements into another crystal's structure, and relaxing or resizing it with learned potentials"}, "ground_state": {"method": "r²SCAN", "program": "our DFT code", "energy_above_hull_meV_per_atom": 4, "magnetic_order": "none"}, "notes_on_the_results": {"notes": ["By Löwdin's projections, In1's p orbital along the axis of Vzz holds 0.64 electrons, and the two across it 0.70 each on average; In2's p orbital along the axis of Vzz holds 0.67 electrons, and the two across it 0.66 each on average. These counts move charge from anions to cations, so they compare only between sites with like neighbours, and to about 0.03 electron. In our tests an imbalance of under 0.2 electron followed the gradient poorly.", "The gradient at Pd1, Pd2, Pd3, Pd4 and Pd5 is what is left of large parts that cancel. In our repeats of gradients over 0.3 × 10²¹ V/m² that passed our other checks, our DFT code's and VASP's sizes differed by over a quarter at 3 of 36 sites of Pd and 12 of 55 of Pt.", "At Pd1, Pd2, Pd3, Pd4 and Pd5, a coarser mesh of k-points may change the gradient by up to a quarter, or by 0.04 × 10²¹ V/m² where it is small."]}, "run_times": {"this_property": ["Our DFT code, r²SCAN single point with electric field gradients, 2 runs (28 atoms): 18 s (140 k-points) and 69 s (216 k-points) on 16 vCPUs.", "Our DFT code, r²SCAN single point (28 atoms, 196 k-points): 2.0 min on 16 vCPUs (Intel Xeon).", "Together these used 55 vCPU-minutes."]}}